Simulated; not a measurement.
{"formula": "Ca6Ni5O15", "space_group": "C2", "property": "orbital make-up of the electronic states", "method": {"name": "r²SCAN+U (U = 2.4 eV on Ni), with Löwdin's projections of the states", "program": "our DFT code", "known_error": "In our tests on eleven compounds of Cr to Ni, VASP's U, which acts on other orbitals than our DFT code's, gave the d states 1 to 9 points more of the valence edge, in one made the lowest empty state another band's, and moved the d states' centre up by up to 0.4 eV and the anion's p down by up to 0.6 in the five where those were compared, while another choice of orbitals often changes a share by 10 to 60% of itself."}, "notes": ["Our DFT code projects the states on free atoms' orbitals, made orthogonal by Löwdin's method, and our own script averages over energy, so counts and shares are approximate.", "A shell's centre is the mean energy of the middle 80% of its filled states, over all its element's atoms, and its marks are the means around their 10% and 90% points. Its count includes its share of the bonds, so a formally empty shell has one too.", "What a shell has below the lowest energy that is counted, as in the 2s bands of N, O and F, is left out, so its count can be short.", "Energies are from the valence-band top, and states are counted down to −12 eV. A shell may have gaps between its marks, so its centre is a mean and needn't be a level. Weight in a distant band can pull a mark far out, and the centre too.", "The U lowers the filled states of the shell that it acts on and raises the empty ones, so these figures depend on its size.", "The shares of the highest filled and the lowest empty state are means over any states that are degenerate with them. Those within 0.3 eV can differ, since a flatter band nearby can outweigh that state.", "The rest of the states lies in shells that aren't named, such as most elements' outer s, or in no orbital, as between the atoms. Most metals' empty p shells aren't projected on, so their neighbours' counts and shares take in part of that weight.", "The empty d shell of Ca is projected on for the shares, and not for the counts.", "The d shell of Ca is wide enough to take in part of the neighbours' states, so its weight in the filled states can be too high.", "The remaining notes are on the crystal's structure and ground state.", "In our tests on oxides, the gap in r²SCAN with a U missed measured ones by 0.5 eV on average, and was about as often too wide as too narrow.", "r²SCAN+U can choose the wrong magnetic order, or give one to a crystal that really has none.", "With a U, an order of the d orbitals can distort a crystal far more than it really does."], "caution": "The crystal's structure or ground state is in some doubt; see the notes after the results.", "values": {"filled_shells": {"Ni 3d": {"electrons_per_atom": 8.0, "centre_eV": -3.95, "lower_mark_eV": -5.9, "upper_mark_eV": -1.5}, "O 2p": {"electrons_per_atom": 5.1, "centre_eV": -2.9, "lower_mark_eV": -5.5, "upper_mark_eV": -1.0}}, "shares_within_0.3_eV_of_the_valence_band_top_percent": {"O 2p": 67, "Ni 3d": 27, "Ca 3d": 3, "the rest": 3}, "shares_within_0.3_eV_of_the_conduction_band_bottom_percent": {"O 2p": 51, "Ni 3d": 42, "Ca 3d": 3, "the rest": 4}, "shares_of_the_highest_filled_state_percent": {"O 2p": 69, "Ni 3d": 26, "Ca 3d": 2, "the rest": 3}, "shares_of_the_lowest_empty_state_percent": {"O 2p": 47, "Ni 3d": 45, "Ca 3d": 2, "the rest": 5}, "other_spins_edge_below_the_valence_band_top_eV": 0.68, "other_spins_edge_above_the_conduction_band_bottom_eV": 0.23, "top_and_bottom_have_opposite_spins": false}, "structure": {"cell": {"a": 9.862, "b": 9.109, "c": 6.61, "beta": 94.73}, "sites": [["Ca", "2a", 0, 0, 0], ["Ca", "2b", 0, 0.1621, 0.5], ["Ca", "4c", 0.1588, 0.7003, 0.8093], ["Ca", "4c", 0.1766, 0.5278, 0.358], ["Ni", "2a", 0, 0.355, 0], ["Ni", "4c", 0.1016, 0.8527, 0.4021], ["Ni", "4c", 0.1977, 0.3534, 0.7971], ["O", "2b", 0, 0.6925, 0.5], ["O", "4c", 0.045, 0.4732, 0.7831], ["O", "4c", 0.0697, 0.2092, 0.8399], ["O", "4c", 0.0912, 0.9383, 0.659], ["O", "4c", 0.1302, 0.7572, 0.1546], ["O", "4c", 0.1859, 0.3809, 0.0745], ["O", "4c", 0.1923, 0.0126, 0.274], ["O", "4c", 0.2027, 0.2904, 0.5263]], "relaxed_in": "r²SCAN+U (U = 2.4 eV on Ni)", "starting_structure": "a guess, made by putting other elements into another crystal's structure, and relaxing or resizing it with learned potentials"}, "ground_state": {"method": "r²SCAN+U", "program": "our DFT code", "energy_above_hull_meV_per_atom": 32, "magnetic_order": "ferromagnetic", "kind_of_order_is_decided_in_this_method": false}, "notes_on_the_results": {"notes": ["The remaining notes are on the crystal's structure and ground state.", "The crystal's relaxation began in space group R32 with 26 atoms in the primitive cell, and didn't keep that symmetry.", "The magnetic order is undecided, since an order that lay near or below parallel spins in rougher runs has no final run on this structure.", "The electrons with a U may settle in several states, and this is the lowest that a search found in this cell."]}, "run_times": {"this_property": ["Our DFT code, r²SCAN+U single point with density of states, 2 runs (52 atoms, 75 k-points, 405-point k-mesh for the density of states, spin-polarised): 15 to 18 min each on 16 vCPUs (AMD EPYC).", "Of these, the runs added for the analysis of the shells (methods run: r²SCAN+U) used 4.1 vCPU-hours.", "Of these, the runs added for the analysis of the band edges (methods run: r²SCAN+U) used 4.8 vCPU-hours.", "A calculation may also rest on runs that weren't added for it."]}}